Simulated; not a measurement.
{"formula": "La6Sb2TeS3", "space_group": "C2/m", "property": "band gap", "method": {"name": "HSE06, without phonons or spin–orbit coupling, but for the values that name the coupling", "program": "dft", "known_error": "In our tests HSE06 closed several narrow gaps, of up to 0.3 eV, and an optical one of 0.75 eV. A zero can also be false where the real crystal has a lower symmetry."}, "notes": ["The calculation keeps the crystal's symmetry, so it could miss a gap that needs orbitals or charges to order, or atoms to pair."], "structure": {"cell": {"a": 19.085, "b": 4.368, "c": 8.77, "beta": 103.49}, "sites": [["La", "4i", 0.1619, 0, 0.5956], ["La", "4i", 0.1739, 0, 0.0716], ["La", "4i", 0.4944, 0, 0.2701], ["Sb", "4i", 0.3343, 0, 0.6686], ["Te", "2a", 0, 0, 0], ["S", "2c", 0, 0, 0.5], ["S", "4i", 0.3336, 0, 0.1659]], "relaxed_in": "r²SCAN+rVV10", "starting_structure": "a calculated one from the Alexandria database"}, "values": {"band_gap_eV": 0.0, "band_gap_with_spin_orbit_eV": 0.0}, "ground_state": {"method": "r²SCAN+rVV10", "program": "dft", "energy_above_hull_meV_per_atom": 48, "band_gap_eV": 0.0, "band_gap_with_spin_orbit_eV": 0.0, "magnetic_order": "none"}, "notes_on_the_results": {"notes": ["When HSE06 is made self-consistent with spin–orbit coupling, there is still no gap."]}, "run_times": {"this_property": ["HSE06 single point with band energies (12 atoms, 36 k-points, bands at 11 k-points): 36 s on 16 vCPUs (AMD EPYC).", "r²SCAN+SOC single point with band energies (12 atoms, 96 k-points, with a search for the band edges over many further k-points): 71 s on 16 vCPUs (AMD EPYC).", "HSE06+SOC single point with band energies (12 atoms, 36 k-points, bands at 5 k-points): 3.2 min on 32 vCPUs (AMD EPYC).", "r²SCAN single point (12 atoms, 36 k-points): 16 s on 4 vCPUs (AMD EPYC).", "r²SCAN single point (12 atoms, 288 k-points): 20 s on 16 vCPUs (AMD EPYC).", "r²SCAN single point with band energies (12 atoms, 135 k-points, bands at 196 k-points): 23 s on 16 vCPUs (AMD EPYC).", "Together these used 2.4 vCPU-hours."]}}